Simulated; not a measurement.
{"formula": "In3CrO6", "space_group": "R-3", "property": "electric field gradients and quadrupole couplings", "method": {"name": "r²SCAN+U (U = 1 eV on Cr)", "program": "dft", "known_error": "In our tests on 74 crystals, none a known magnet or with a U, 83 quadrupole couplings lay typically 10% from the measured ones, but small ones can be far off, and in four salts with nearly degenerate d orbitals Fe's Mössbauer splittings were mostly 1.6 to 3 times too large."}, "notes": ["The gradients are for atoms at rest. Vzz is the tensor's principal value of largest size. A coupling is the size of eQVzz/h, for the isotope's tabulated quadrupole moment Q (Stone, IAEA, INDC(NDS)-0833, 2021). A site's number counts its element's sites in the structure's order.", "Spin–orbit coupling is left out, which can move the gradients at and beside In. In our tests it moved some heavy elements' by next to nothing, and Bi's in Bi₂Se₃ by over half.", "The gradients are those of the magnetic state, whose order, uneven filling of the orbitals or slight distortion can give a site a gradient or an asymmetry that the structure's symmetry forbids. Where it makes a site's atoms differ, the largest is given. An NQR line leaves out the hyperfine field of that order, which would split it.", "The remaining notes are on the crystal's structure and ground state.", "In our tests on oxides, the gap in r²SCAN with a U missed measured ones by 0.5 eV on average, and was about as often too wide as too narrow.", "r²SCAN+U can choose the wrong magnetic order, or give one to a crystal that really has none."], "caution": "Some of these results are doubtful; see the notes after them.", "structure": {"cell": {"a": 8.954, "c": 10.575}, "sites": [["In", "18f", 0.0421, 0.2667, 0.2069], ["Cr", "3a", 0, 0, 0], ["Cr", "3b", 0, 0, 0.5], ["O", "18f", 0.0245, 0.2046, 0.4031], ["O", "18f", 0.0269, 0.185, 0.8823]], "relaxed_in": "r²SCAN+U (U = 1 eV on Cr)", "starting_structure": "a calculated one from the Alexandria database"}, "values": {"sites": {"In": {"Vzz_1e21_V_per_m2": -5.54, "asymmetry": 0.5, "Vzz_axis": "at 85° to its shortest bond (to O)", "isotope": "115In", "quadrupole_coupling_size_MHz": 103, "highest_NQR_line_MHz": 16.9}, "Cr1": {"Vzz_1e21_V_per_m2": -0.79, "asymmetry": 0.0, "isotope": "53Cr", "quadrupole_coupling_size_MHz": 2.85, "highest_NQR_line_MHz": 1.42}, "Cr2": {"Vzz_1e21_V_per_m2": 1.17, "asymmetry": 0.0, "isotope": "53Cr", "quadrupole_coupling_size_MHz": 4.26, "highest_NQR_line_MHz": 2.13}, "O1": {"Vzz_1e21_V_per_m2": 2.23, "asymmetry": 0.84, "isotope": "17O", "quadrupole_coupling_size_MHz": 1.38, "highest_NQR_line_MHz": 0.374}, "O2": {"Vzz_1e21_V_per_m2": -2.86, "asymmetry": 0.4, "isotope": "17O", "quadrupole_coupling_size_MHz": 1.77, "highest_NQR_line_MHz": 0.515}}}, "ground_state": {"method": "r²SCAN+U", "program": "dft", "energy_above_hull_meV_per_atom": 13, "magnetic_order": "ferrimagnetic", "kind_of_order_is_decided_in_this_method": false}, "notes_on_the_results": {"notes": ["By Löwdin's projections, In's p orbital along the axis of Vzz holds 0.40 electrons, and the two across it 0.38 each on average. These counts move charge from anions to cations, so they compare only between sites with like neighbours, and to about 0.03 electron. In our tests an imbalance of under 0.2 electron followed the gradient poorly.", "Where the asymmetry is near 1, Vzz's sign and axis say little.", "The remaining notes are on the crystal's structure and ground state.", "The magnetic order is undecided, since the lowest states are too close to rank with confidence. Its opposed Cr moments are equal, as in an antiferromagnet, and it counts as ferrimagnetic only because no symmetry relates their sites."]}, "run_times": {"this_property": ["r²SCAN+U single point with electric field gradients (20 atoms, 6×6×6 k-mesh, spin-polarised): 28 s on 16 vCPUs (AMD EPYC).", "r²SCAN+U single point (20 atoms, 6×6×6 k-mesh, spin-polarised): 34 s on 16 vCPUs (AMD EPYC).", "Together these used 17 vCPU-minutes."]}}